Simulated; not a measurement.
{"formula": "YMgPt4Si2", "space_group": "Amm2", "property": "plasma frequency and Fermi velocity", "method": {"name": "r²SCAN", "program": "The DFT code and BoltzTraP2 26.3.1", "known_error": "In our tests on 28 metals, its plasma frequencies missed the measured ones by 13% in the median and were mostly too high, most of all in the magnets Fe and FeSn, at 1.7 and 2.6 times the measured."}, "notes": ["BoltzTraP2 interpolated the bands from 672 irreducible k-points. The sums over the Fermi surface are at 300 K, without spin–orbit coupling. The plasma frequency is Drude's, unscreened. All electrons are taken to have one mean free path λ, which isn't calculated. Correlations that make electrons heavier are left out."], "structure": {"cell": {"a": 7.032, "b": 3.695, "c": 10.18}, "sites": [["Y", "2a", 0, 0, 0], ["Mg", "2b", 0.5, 0, 0.0881], ["Pt", "4c", 0.2042, 0, 0.6924], ["Pt", "4c", 0.3025, 0, 0.4087], ["Si", "2a", 0, 0, 0.2814], ["Si", "2b", 0.5, 0, 0.8143]], "relaxed_in": "r²SCAN", "starting_structure": "a calculated one from the Open Quantum Materials Database"}, "values": {"plasma_frequency_eV": 4.09, "rms_fermi_velocity_1e5_m_per_s": 5.94, "resistivity_times_mean_free_path_1e-16_ohm_m2": 18.4, "lowest_plasma_frequency_eV": 3.48, "highest_plasma_frequency_eV": 5.09, "resistivity_times_mean_free_path_along_best_axis_1e-16_ohm_m2": 12.3, "resistivity_times_mean_free_path_along_worst_axis_1e-16_ohm_m2": 26.0}, "ground_state": {"method": "r²SCAN", "program": "dft", "energy_above_hull_meV_per_atom": 74, "magnetic_order": "none"}, "notes_on_the_results": {"notes": ["The plasma frequency is 5.09 eV along b, 3.49 along c and 3.48 along a, with a root mean square of 4.09. On their own k-mesh, these sums have 0.30 states per eV and atom at the Fermi level.", "The resistivity times λ is 12.3 × 10⁻¹⁶ Ω m² along b, 23.3 along a and 26.0 along c, with a harmonic mean of 18.4."]}, "run_times": {"this_property": ["r²SCAN single point with band energies (8 atoms, 384 k-points, bands at 102 k-points): 23 s on 4 vCPUs (AMD EPYC).", "r²SCAN single point with band energies, 4 runs (8 atoms, 384 k-points): from 12 s (bands at 283 k-points) to 19 s (bands at 320 k-points) on 16 vCPUs (AMD EPYC), summing to 67 s.", "BoltzTraP2, band interpolation and Boltzmann transport, 3 runs (8 atoms): from 6 s (4 bands, 102 irreducible k-points) to 10 s (5 bands, 672 irreducible k-points) on 4 vCPUs (AMD EPYC), summing to 24 s.", "Together these used 21 vCPU-minutes."]}}